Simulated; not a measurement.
{"formula": "BaSO4", "space_group": "P2_1/c", "property": "orbital make-up of the electronic states", "method": {"name": "r²SCAN, with Löwdin's projections of the states", "program": "our DFT code", "known_error": "In our tests on 61 crystals, our DFT code and VASP agreed within 0.05 eV on a centre and 1 point on a share nine times in ten, but another choice of orbitals often changes a share by 10 to 60% of itself, and typically moves a centre by 0.1 eV, or by 0.3 for an early metal's d and 0.7 for a metal's p."}, "notes": ["Our DFT code projects the states on free atoms' orbitals, made orthogonal by Löwdin's method, and our own script averages over energy, so counts and shares are approximate.", "A shell's centre is the mean energy of the middle 80% of its filled states, over all its element's atoms, and its marks are the means around their 10% and 90% points. Its count includes its share of the bonds, so a formally empty shell has one too.", "What a shell has below the lowest energy that is counted, as in the 2s bands of N, O and F, is left out, so its count can be short.", "Energies are from the valence-band top, and states are counted down to −12 eV, or −17 for Ba 5p. A shell may have gaps between its marks, so its centre is a mean and needn't be a level. Weight in a distant band can pull a mark far out, and the centre too.", "The shares of the highest filled and the lowest empty state are means over any states that are degenerate with them. Those within 0.3 eV can differ, since a flatter band nearby can outweigh that state.", "The empty d shell of Ba is projected on for the shares, and not for the counts.", "The d shell of Ba is wide enough to take in part of the neighbours' states, so its weight in the filled states can be too high.", "These states are calculated without spin–orbit coupling, which would split Ba 5p.", "The remaining notes are on the crystal's structure and ground state.", "The gap in r²SCAN is typically 20 to 30% too narrow, by our tests."], "caution": "Some of these results are doubtful; see the notes after them.", "values": {"filled_shells": {"Ba 5p": {"electrons_per_atom": 6.0, "centre_eV": -10.02, "lower_mark_eV": -10.4, "upper_mark_eV": -8.1}, "S 3p": {"electrons_per_atom": 1.2, "centre_eV": -5.75, "lower_mark_eV": -6.1, "upper_mark_eV": -4.2}, "O 2p": {"electrons_per_atom": 5.0, "centre_eV": -2.52, "lower_mark_eV": -6.4, "upper_mark_eV": -0.2}}, "shares_within_0.3_eV_of_the_valence_band_top_percent": {"O 2p": 98, "Ba 5d": 1, "the rest": 1}, "shares_within_0.3_eV_of_the_conduction_band_bottom_percent": {"Ba 5d": 6, "O 2p": 4, "the rest": 90}, "shares_of_the_highest_filled_state_percent": {"O 2p": 99, "the rest": 1}, "shares_of_the_lowest_empty_state_percent": {"Ba 5d": 3, "O 2p": 2, "the rest": 94}}, "structure": {"cell": {"a": 6.929, "b": 7.49, "c": 8.909, "beta": 127.6}, "sites": [["Ba", "4e", 0.1837, 0.166, 0.2824], ["S", "4e", 0.2951, 0.6729, 0.1885], ["O", "4e", 0.1184, 0.6765, 0.6239], ["O", "4e", 0.2116, 0.5243, 0.2447], ["O", "4e", 0.2991, 0.6226, 0.0294], ["O", "4e", 0.4567, 0.229, 0.151]], "relaxed_in": "r²SCAN", "starting_structure": "a calculated one from the Alexandria database"}, "ground_state": {"method": "r²SCAN", "program": "our DFT code", "energy_above_hull_meV_per_atom": 22, "magnetic_order": "none"}, "notes_on_the_results": {"notes": ["The highest energy at which Ba 5p holds most of the states is −9.81 eV, and the next band begins 1.10 eV above that.", "The rest of the states lies in shells that aren't named, such as most elements' outer s, or in no orbital, as between the atoms. At the conduction-band bottom it is so large that the named shells are a poor description. Most metals' empty p shells aren't projected on, so their neighbours' counts and shares take in part of that weight.", "The remaining notes are on the crystal's structure and ground state.", "The crystal lies 22 meV per atom above another structure of this formula, a measured one (COD 8107510) in space group Pnma."]}, "run_times": {"this_property": ["Our DFT code, r²SCAN single point with density of states, 2 runs (24 atoms, 4×4×4 k-mesh, 8×8×8 k-mesh for the density of states): 51 to 60 s each on 16 vCPUs (AMD EPYC).", "Of these, the runs added for the analysis of the shells (methods run: r²SCAN) used 16 vCPU-minutes.", "Of these, the runs added for the analysis of the band edges (methods run: r²SCAN) used 14 vCPU-minutes.", "A calculation may also rest on runs that weren't added for it."]}}